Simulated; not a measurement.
{"fragment": "Al(N(CH3)2)Cl", "formula": "AlC2H6NCl", "face": "Ni₂Al₃(10-11)", "about": "Part of a network of reactions for the thermal atomic layer deposition of Ni2Al3 on itself. The slab was cut from the crystal at rev-vdW-DF2's lattice (a = 4.023, c = 4.895 Å), and is 8.5 Å thick, with its lowest 56% of atoms held and Al outermost. In rev-vdW-DF2 it had the lowest surface energy of 27 endings of 9 low-index faces that aren't polar, each in its smallest cell, at chemical potentials midway between those of the film's equilibria with its two neighbouring solids. In rev-vdW-DF2's tests of this slab with Cl, CO and an adatom, a finer k-mesh than the energies' moved an energy of adsorption by up to 0.01 eV (0.9%), a wider cell (where the site was the same) by 0.01 eV (0.9%), and more held layers by 0.04 eV (2.9%), where the percentages are of those energies' mean size.", "method": "Plane-wave PAW DFT. rev-vdW-DF2 made the structures and vibrations, from starts that learned potentials proposed, and r²SCAN+rVV10, optB88-vdW and RPBE are single points on those structures. optB88-vdW is close kin to rev-vdW-DF2, so their agreement shows little, and RPBE has no dispersion, so it binds large fragments too weakly. A star marks what is adsorbed. Each fragment is alone in its cell on a clean face, where a film that grows is crowded and rough. Energies are electronic, with no zero-point energy unless they say so. The slab is Al60Ni30, with its lowest 50 atoms held, in a cell of 1.21 nm² by 25 Å, with a dipole correction. Its k-mesh is 2×2 shifted for structures and 3×3 for energies, which are extrapolated from a Gaussian smearing of 0.2 eV. Each energy had a search for lower electronic states. rev-vdW-DF2's also tested for a magnet, and the other methods have spin only where it found one. Free molecules and solids were relaxed in rev-vdW-DF2 too, in cells and meshes of their own, and each method has one cutoff for them and the slab. Atoms count as bonded within 1.22 times the sum of their covalent radii plus 0.1 Å, and hollows of different stacking aren't told apart. Wavenumbers are with the slab held still, so by the reduced mass the stretch of a bond to one of its atoms is too low, by up to about half where that atom is much the lighter.", "search": "The learned potential PET-MAD relaxed 112 starts, which were made by docking it at random sites. It then tried 96 changes to the lowest. Another learned potential relaxed 144 more starts. DFT relaxed 4 of the proposed structures.", "known_errors": ["Against 9 binding energies of H, O and small molecules on Ru, Rh and Ir, derived from measurements, the mean absolute error was 0.33 eV (29% of the mean size) in rev-vdW-DF2, 0.49 (43%) in r²SCAN+rVV10, 0.33 (29%) in optB88-vdW and 0.29 (25%) in RPBE. In rev-vdW-DF2, all of them were too strong. RPBE's error is mostly that of NH₃ and two alkanes, which it binds too weakly or not at all. In rev-vdW-DF2, 7 differences between them of over 0.2 eV (0.61 on average) were 25% off, and 100% had the right sign. So rev-vdW-DF2 missed our pass mark (0.2 eV and 25%, with differences under 50% off and 85% right in sign). Trends between faces are barely tested. No measured case had a halogen, a precursor or a large ligand, or was on Mo or a compound.", "In all 26 whole reactions that were checked against tabulated enthalpies (of metal halides, carbonyls and RuO₄), all four methods put the way from the gaseous precursor to the film too far uphill, by a mean 1.6 to 1.9 eV a molecule (47% to 57% of the mean size). Their spread doesn't show this error, and how it's shared among the steps is unknown.", "A random 75 early fragments were searched again, about three times as hard and from another seed. In rev-vdW-DF2 that found a state over 0.1 eV lower (3% of a mean formation energy) in 6 of them, by at most 0.8 eV. The larger ones among them had had about 50 to 65 starts on PET-MAD, where later ones have 112."], "first_starts_that_became_something_else_on_PET-MAD": {"Al(N(CH3)2)* + Cl*": 4}, "formation_energy_eV": {"reaction": "Al(solid) + 2 CH4(g) + NH3(g) + HCl(g) → Al(N(CH3)2)Cl* + 3 H2(g)", "rev-vdW-DF2": -1.32, "r²SCAN+rVV10": -1.24, "optB88-vdW": -1.58, "RPBE": -0.03, "range": "1.55 eV, 149% of their mean size (0.34 eV without RPBE)", "signs": "too near zero to tell"}, "in_rev-vdW-DF2": {"bonded": "Al to 4 Al; N to 1 Al", "bonds_to_the_slab_Å": {"Al1–Al(s)": [2.65, 2.73, 2.74, 2.78], "N6–Al(s)": [1.99]}, "own_bonds_Å": {"Al1–N6": 1.98, "C2–N6": 1.48, "N6–C7": 1.48, "Al1–Cl11": 2.15}, "bader_charge_e": -0.68, "bader_charges_e": {"Al1": 1.06, "C2": 0.28, "N6": -1.52, "C7": 0.28, "Cl11": -0.83}, "work_function_eV": {"clean": 3.87, "with_it": 4.18}, "largest_move_of_a_slab_atom_Å": 0.39, "poses_and_their_eV_above_it_on_the_structures_mesh": [["Al to 4 Al; N to 1 Al", 0.0], ["Al to 4 Al; N to 1 Al", 0.04], ["Al to 4 Al; N to 1 Al", 0.18], ["Al to 3 Al and 1 Ni; N to 1 Al; Cl to 1 Al", 0.31]], "structure_Å": "Al1 0.00 0.00 1.98; C2 2.28 1.53 2.90; H3 2.10 1.22 3.94; H4 2.89 0.76 2.41; H5 2.85 2.48 2.91; N6 1.00 1.70 2.19; C7 0.22 2.74 2.90; H8 -0.76 2.88 2.41; H9 0.76 3.70 2.90; H10 0.04 2.43 3.94; Cl11 -0.40 -0.68 3.98; Al(s) -1.64 1.06 0.06; Al(s) 1.71 -0.94 0.06; Al(s) 1.09 1.84 0.20; Al(s) -0.93 -1.55 0.04"}, "run_times": ["a search for a fragment's poses with the learned potential PET-MAD (101 atoms): 692 s on 16 vCPUs (AMD EPYC).", "relaxations with a learned potential, and not DFT (101 atoms): 24 s on one shared H100.", "rev-vdW-DF2 relaxation of a slab, 5 runs (90 to 101 atoms): 31 to 384 s each on 16 vCPUs (AMD EPYC, Intel Xeon).", "rev-vdW-DF2 single point on a slab, with a search for lower electronic states, 3 runs (90 to 101 atoms): 43 to 650 s each on 16 vCPUs (AMD EPYC, Intel Xeon).", "r²SCAN+rVV10 single point on a slab, with a search for lower electronic states, 2 runs (90 to 101 atoms): 135 to 315 s each on 16 vCPUs (AMD EPYC, Intel Xeon).", "optB88-vdW single point on a slab, with a search for lower electronic states, 2 runs (90 to 101 atoms): 32 to 101 s each on 16 vCPUs (AMD EPYC, Intel Xeon).", "RPBE single point on a slab, with a search for lower electronic states, 2 runs (90 to 101 atoms): 42 to 46 s each on 16 vCPUs (AMD EPYC, Intel Xeon).", "rev-vdW-DF2 force constants of an adsorbate by finite differences in the DFT code, 2 runs (101 atoms): 500 to 649 s each on 16 vCPUs (AMD EPYC, Intel Xeon)."]}